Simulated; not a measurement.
{"formula": "C9H15GdO12", "space_group": "Cc", "property": "Bader charges", "method": {"name": "r²SCAN+rVV10, with Bader's analysis of the density", "program": "our DFT code", "known_error": "In our tests on over 100 crystals, our DFT code's and VASP's mean charges of an element differed by 0.01 e in the median, and by about 0.3 e at most, in perchlorates, where our DFT code's match a calculation with all the electrons."}, "notes": ["Sites are numbered by element in the order of the structure's list, and are given only where an element's atoms differ by 0.05 e or more.", "A Bader charge is not an oxidation state: in a salt it's usually smaller, and in an alloy it also counts how the atoms share the space.", "Our own script averages the atoms' charges, and gives any maximum of the density on a bond between two like atoms of a non-metal or metalloid to those atoms.", "The remaining notes are on the crystal's structure and ground state.", "The gap in r²SCAN+rVV10 is typically 20 to 30% too narrow, by our tests.", "r²SCAN+rVV10 can choose the wrong magnetic order, or give one to a crystal that really has none."], "caution": "The crystal's structure or ground state is in some doubt; see the notes after the results.", "values": {"mean_charges_e": {"Gd": 2.35, "H": 0.53, "C": 0.56, "O": -1.28}, "charges_of_unlike_sites_e": {"H1": 0.64, "H2": 0.64, "H3": 0.63, "H4": 0.63, "H5": 0.09, "H6": 0.64, "H7": 0.64, "H8": 0.64, "H9": 0.64, "H10": 0.09, "H11": 0.63, "H12": 0.12, "H13": 0.63, "H14": 0.63, "H15": 0.64, "C1": -0.01, "C2": -0.02, "C3": -0.03, "C4": 1.71, "C5": 1.74, "C6": 1.73, "C7": -0.01, "C8": -0.03, "C9": -0.04}, "mean_basin_volumes_Å3": {"Gd": 13.7, "H": 2.4, "C": 8.1, "O": 15.1}}, "structure": {"cell": {"a": 11.049, "b": 17.7, "c": 7.022, "beta": 117.61}, "sites": [["Gd", "4a", 0.0006, 0.1679, -0.0012], ["H", "4a", 0.03, 0.0618, 0.3619], ["H", "4a", 0.1278, 0.2261, 0.723], ["H", "4a", 0.1552, 0.138, 0.7609], ["H", "4a", 0.1966, 0.1352, 0.47], ["H", "4a", 0.2385, 0.4914, 0.2981], ["H", "4a", 0.2423, 0.2168, 0.4515], ["H", "4a", 0.2824, 0.2481, 0.0891], ["H", "4a", 0.3543, 0.3985, 0.0473], ["H", "4a", 0.3435, 0.2913, 0.7369], ["H", "4a", 0.3795, 0.1103, 0.856], ["H", "4a", 0.3751, 0.4137, 0.7296], ["H", "4a", 0.3865, 0.1315, 0.356], ["H", "4a", 0.4295, 0.2208, 0.1396], ["H", "4a", 0.4355, 0.4695, 0.1838], ["H", "4a", 0.4628, 0.2323, 0.8178], ["C", "4a", 0.0667, 0.4407, 0.5834], ["C", "4a", 0.0699, 0.4227, 0.0885], ["C", "4a", 0.1346, 0.4917, 0.1693], ["C", "4a", 0.1347, 0.3661, 0.6564], ["C", "4a", 0.1471, 0.3504, 0.1778], ["C", "4a", 0.2224, 0.0091, 0.1615], ["C", "4a", 0.3663, 0.0104, 0.3394], ["C", "4a", 0.4325, 0.0577, 0.9208], ["C", "4a", 0.4361, 0.0781, 0.4219], ["O", "4a", 0.0647, 0.3071, 0.5792], ["O", "4a", 0.1003, 0.2911, 0.0678], ["O", "4a", 0.1528, 0.1853, 0.8306], ["O", "4a", 0.1638, 0.0706, 0.0864], ["O", "4a", 0.1673, 0.0551, 0.5944], ["O", "4a", 0.1696, 0.1802, 0.3795], ["O", "4a", 0.2548, 0.3532, 0.354], ["O", "4a", 0.2605, 0.364, 0.7905], ["O", "4a", 0.3786, 0.253, 0.19], ["O", "4a", 0.3968, 0.2587, 0.6889], ["O", "4a", 0.4211, 0.4153, 0.1903], ["O", "4a", 0.4543, 0.4306, 0.7126]], "relaxed_in": "r²SCAN+rVV10", "starting_structure": "a measured one from the Crystallography Open Database"}, "ground_state": {"method": "r²SCAN+rVV10", "program": "our DFT code", "energy_above_hull_meV_per_atom": 69, "magnetic_order": "ferromagnetic", "kind_of_order_is_decided_in_this_method": false}, "notes_on_the_results": {"notes": ["The remaining notes are on the crystal's structure and ground state.", "The magnetic order is undecided, since the lowest states are too close to rank with confidence."]}, "run_times": {"this_property": ["Our DFT code, r²SCAN+rVV10 single point with Bader charges (74 atoms, 72 k-points, spin-polarised): 4.8 min on 16 vCPUs (AMD EPYC)."]}}